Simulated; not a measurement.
{"formula": "YNiAl4", "space_group": "Pmma", "property": "orbital make-up of the electronic states", "method": {"name": "r²SCAN, with Löwdin's projections of the states", "program": "our DFT code", "known_error": "In our tests on 61 crystals, our DFT code and VASP agreed within 0.05 eV on a centre and 1 point on a share nine times in ten, but another choice of orbitals often changes a share by 10 to 60% of itself, and typically moves a centre by 0.1 eV, or by 0.3 for an early metal's d and 0.7 for a metal's p."}, "notes": ["Our DFT code projects the states on free atoms' orbitals, made orthogonal by Löwdin's method, and our own script averages over energy, so counts and shares are approximate.", "A shell's centre is the mean energy of the middle 80% of its filled states, over all its element's atoms, and its marks are the means around their 10% and 90% points. Its count includes its share of the bonds, so a formally empty shell has one too.", "Energies are from the Fermi level, and states are counted down to −12 eV, or −17 for Y 4d and Al 3p. A shell may have gaps between its marks, so its centre is a mean and needn't be a level. Weight in a distant band can pull a mark far out, and the centre too.", "Densities of states are of both spins, and are converged to about 5%, except beside narrow peaks and in dips. Those at the Fermi level are averaged over about 0.1 eV, so beside a steep edge they take in its tail.", "The rest of the states lies in shells that aren't named, such as most elements' outer s, or in no orbital, as between the atoms. Most metals' empty p shells aren't projected on, so their neighbours' counts and shares take in part of that weight.", "The d shell of Y is wide enough to take in part of the neighbours' states, so its weight in the filled states and at the Fermi level can be too high."], "values": {"filled_shells": {"Y 4d": {"electrons_per_atom": 2.4, "centre_eV": -2.54, "lower_mark_eV": -6.0, "upper_mark_eV": -0.3}, "Ni 3d": {"electrons_per_atom": 8.9, "centre_eV": -3.03, "lower_mark_eV": -4.2, "upper_mark_eV": -1.8}, "Al 3p": {"electrons_per_atom": 2.2, "centre_eV": -3.97, "lower_mark_eV": -8.1, "upper_mark_eV": -1.2}}, "states_at_the_fermi_level_per_eV_per_atom": 0.46, "mean_states_per_eV_per_atom_in_ranges_from_the_fermi_level": {"−1.5 to 0 eV": 0.29, "−0.3 to 0 eV": 0.42, "0 to 0.3 eV": 0.53, "0 to 1.5 eV": 0.49}, "shares_at_the_fermi_level_percent": {"Y 4d": 35, "Al 3p": 31, "Ni 3d": 16, "the rest": 17}, "states_at_the_fermi_level_per_eV_per_atom_of_its_element": {"Y 4d": 0.99, "Ni 3d": 0.44, "Al 3p": 0.22}}, "structure": {"cell": {"a": 7.658, "b": 3.946, "c": 6.76}, "sites": [["Y", "2e", 0.25, 0, 0.3755], ["Ni", "2e", 0.25, 0, 0.8119], ["Al", "2a", 0, 0, 0], ["Al", "2f", 0.25, 0.5, 0.0428], ["Al", "4j", 0.0711, 0.5, 0.6888]], "relaxed_in": "r²SCAN", "starting_structure": "a calculated one from the Alexandria database"}, "ground_state": {"method": "r²SCAN", "program": "our DFT code", "energy_above_hull_meV_per_atom": 64, "magnetic_order": "none"}, "notes_on_the_results": {"notes": ["Within 1.5 eV of the Fermi level the density of states, per eV and atom and averaged over about 0.1 eV, is highest (0.60) at +1.25 eV. Within 1.5 eV of the Fermi level it is lowest (0.16) at −0.80 eV.", "The remaining notes are on the crystal's structure and ground state.", "The crystal lies 64 meV per atom above another structure of this formula, one from the Materials Project in space group Cmcm."]}, "run_times": {"this_property": ["Our DFT code, r²SCAN single point with density of states (12 atoms, 270 k-points, 1,530-point k-mesh for the density of states): 44 s on 16 vCPUs (Intel Xeon)."]}}